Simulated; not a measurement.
{"fragment": "SiH3SiH2", "formula": "Si2H5", "covered_by": "N(CH3)2*, 3 in the cell, or 2.7 a nm²", "face": "Mo(110)", "about": "Part of a network of reactions for the thermal atomic layer deposition of Mo on itself. The slab was cut from the crystal at rev-vdW-DF2's lattice (a = 3.149 Å), and is 6.7 Å thick, with its lowest 50% of atoms held. In rev-vdW-DF2's tests of this slab with Cl, CO and an adatom, a finer k-mesh than the energies' moved an energy of adsorption by up to 0.03 eV (1.5%), a wider cell (where the site was the same) by 0.02 eV (0.8%), and more held layers by 0.02 eV (0.9%), where the percentages are of those energies' mean size. ", "method": "Plane-wave PAW DFT in our DFT code. rev-vdW-DF2 made the structures and vibrations, from starts that learned potentials proposed, and r²SCAN+rVV10, optB88-vdW and RPBE are single points on those structures. optB88-vdW is close kin to rev-vdW-DF2, so their agreement shows little. RPBE has no dispersion, so it binds large fragments too weakly, to the slab and to each other. A star marks what is adsorbed. Energies are electronic, with no zero-point energy unless they say so. PET-MAD ran with D3 dispersion. The slab is Mo64, with its lowest 32 atoms held, in a cell of 1.12 nm² by 22.5 Å, with a dipole correction. Its k-mesh is 2×2 shifted for structures and 3×3 for energies, which are extrapolated from a Gaussian smearing of 0.2 eV. Each energy had a search for lower electronic states. rev-vdW-DF2's also tested for a magnet, and the other methods have spin only where it found one. In a bond or a structure the slab's atoms are marked (s) and the layer's (l), and z is from the slab's highest atom under the layer alone. Atoms count as bonded within 1.22 times the sum of their covalent radii plus 0.1 Å, and hollows of different stacking aren't told apart. Wavenumbers are with the slab held still, so by the reduced mass the stretch of a bond to one of its atoms is too low, by up to about half where that atom is much the lighter. The layer is held still too, so the stretch of a heavy atom's bond to one of its light atoms can be several times too low. The layer's copies are spectators, and whatever the equation names is added to them. Every structure has that same count, which stay whole on the slab but are arranged anew, and its energy is taken against the layer alone, as its own search arranged it, which needn't be the lowest way. What is added can squeeze the spectators into the rest of a small cell, which can cost more than on a wide face at this coverage. Only a metal atom that is added, bare or in a complex, may bond to spectators, and not if one of its ligands is their like. Any other bond to one counts as another species, and so as another step. Whether such a layer would form, or last at a process's temperature, isn't tested here.", "the_layer_alone_in_rev-vdW-DF2": {"copies_by_their_bonds": {"N to 2 Mo": 3}}, "known_errors": ["Against 9 binding energies of H, O and small molecules on Ru, Rh and Ir, derived from measurements, the mean absolute error was 0.33 eV (29% of the mean size) in rev-vdW-DF2, 0.49 (43%) in r²SCAN+rVV10, 0.33 (29%) in optB88-vdW and 0.29 (25%) in RPBE. In rev-vdW-DF2, all of them were too strong. RPBE's error is mostly that of NH₃ and two alkanes, which it binds too weakly or not at all. In rev-vdW-DF2, 7 differences between them of over 0.2 eV (0.61 on average) were 25% off, and 100% had the right sign. So rev-vdW-DF2 missed our pass mark (0.2 eV and 25%, with differences under 50% off and 85% right in sign). Trends between faces are barely tested. No measured case had a halogen, a precursor or a large ligand, or was on Mo or a compound.", "That check is of clean faces. Among spectators only two values were checked, water's binding among O on Ru and CO's barrier to burning among O on Rh (with 0.44 of a layer, against the measured 0.5), and the mean absolute error was 0.18 eV (20% of the mean size) in rev-vdW-DF2, 0.33 (37%) in r²SCAN+rVV10, 0.18 (21%) in optB88-vdW and 0.27 (30%) in RPBE. These are too few for a pass.", "A lower arrangement may exist. A fragment that is no step's reactant has seldom had such a start.", "Of 161 random states and tops on covered faces, a search twice as long from another seed found one lower by over 0.1 eV for 29 (18%), by 1.12 eV at most, and only a higher one for 25. It found one for 1 of the 2 that had none.", "In 14 random cases with no spin in the narrower cells, VASP's r²SCAN+rVV10 gave the saddles' heights over their two ends within 0.008 eV of this program's on average (1.0% of their mean size), and 0.04 eV at worst."], "search": "The learned potential PET-MAD relaxed 72 starts, and then 32 changes to the lowest. Some were set aside, as it broke up (35 starts); a spectator broke up (1 start). Another learned potential relaxed the lowest again. DFT relaxed 4 of the proposed structures.", "reaction": "2 SiH4(g) → SiH3SiH2* + 1.5 H2(g)", "its_energy_eV": {"covered": {"rev-vdW-DF2": -2.94, "r²SCAN+rVV10": -3.4, "optB88-vdW": -2.63, "RPBE": -1.63, "range": "1.77 eV, 67% of their mean size (0.77 eV without RPBE)", "signs": "agree"}, "clean": {"rev-vdW-DF2": -2.25, "r²SCAN+rVV10": -2.47, "optB88-vdW": -2.1, "RPBE": -1.59}}, "rise_from_the_clean_face_eV": {"rev-vdW-DF2": -0.7, "r²SCAN+rVV10": -0.93, "optB88-vdW": -0.53, "RPBE": -0.03, "range": "0.90 eV, 164% of their mean size (0.40 eV without RPBE)", "signs": "too near zero to tell"}, "in_rev-vdW-DF2": {"bonded": "Si to 3 Mo (×2); H to 1 Mo (×3)", "bonded_on_the_clean_face": "Si to 3 Mo; H to 1 Mo (×2)", "bonds_to_the_slab_Å": {"Si1–Mo(s)": [2.53, 2.54, 2.55], "H3–Mo(s)": [1.86], "Si4–Mo(s)": [2.5, 2.56, 2.57], "H6–Mo(s)": [1.85], "H7–Mo(s)": [1.83]}, "own_bonds_Å": {"Si1–H2": 1.51, "Si1–H3": 1.69, "Si1–Si4": 2.84, "Si4–H5": 1.5, "Si4–H6": 1.74, "Si4–H7": 1.78}, "bader_charge_e": -1.04, "bader_charges_e": {"Si1": 0.77, "H2": -0.64, "H3": -0.57, "Si4": 1.07, "H5": -0.64, "H6": -0.53, "H7": -0.49}, "work_function_eV": {"the_layer_alone": 3.48, "with_it": 3.6}, "wavenumbers_cm-1": "133 164 205 230 250 327 338 438 447 473 542 589 608 840 972 1188 1441 1484 1520 2052 2092", "to_the_nearest_spectators_Å": ["H3–H(l) 2.83", "H3–H(l) 3.09", "Si1–H(l) 3.44"], "structure_Å": "Si1 0.00 0.00 1.85; H2 -0.04 0.03 3.36; H3 1.51 0.74 1.80; Si4 0.97 -2.67 1.83; H5 1.02 -2.75 3.33; H6 2.54 -1.92 1.79; H7 0.90 -4.44 1.72; Mo(s) 1.43 0.90 -0.06; Mo(s) -0.49 -1.65 0.00; Mo(s) -1.37 0.96 -0.06; Mo(s) 2.43 -1.71 -0.05; Mo(s) 0.53 -4.23 -0.07; H(l) 4.12 1.83 1.85; H(l) 2.34 3.33 3.27; H(l) -3.42 0.12 2.21"}, "doubts": ["Some of these results are doubtful; see the notes after them."], "notes_on_the_results": {"doubts": ["In rev-vdW-DF2 3 of 4 starts of SiH3SiH2* didn't stay as they were. The lowest of those became SiH3Si* + 2 H*, 0.81 eV below the given state, which may be short-lived."]}, "run_times": ["a search for a fragment's layers with the learned potential PET-MAD (136 atoms): 2,316 s on 16 vCPUs (AMD EPYC).", "anneals by molecular dynamics, and relaxations with a learned potential, and not DFT (91 atoms): 99 s on one shared H100.", "relaxations with a learned potential, and not DFT, 2 runs (91 to 98 atoms): 2 s each on one shared H100.", "rev-vdW-DF2 relaxation of a slab in our DFT code, 9 runs (91 to 98 atoms): 76 to 548 s each on 16 vCPUs (AMD EPYC, Intel Xeon).", "rev-vdW-DF2 single point on a slab in our DFT code, with a search for lower electronic states, 4 runs (91 to 98 atoms): 29 to 574 s each on 16 vCPUs (AMD EPYC, Intel Xeon).", "a search for a fragment's poses with the learned potential PET-MAD (71 atoms): 104 s on 16 vCPUs (AMD EPYC).", "a search for a fragment's poses among spectators with the learned potential PET-MAD (98 atoms): 521 s on 16 vCPUs (Intel Xeon).", "r²SCAN+rVV10 single point on a slab in our DFT code, with a search for lower electronic states, 2 runs (91 to 98 atoms): 326 to 415 s each on 16 vCPUs (AMD EPYC, Intel Xeon).", "optB88-vdW single point on a slab in our DFT code, with a search for lower electronic states, 2 runs (91 to 98 atoms): 67 to 137 s each on 16 vCPUs (AMD EPYC, Intel Xeon).", "RPBE single point on a slab in our DFT code, with a search for lower electronic states, 2 runs (91 to 98 atoms): 36 to 61 s each on 16 vCPUs (AMD EPYC, Intel Xeon).", "rev-vdW-DF2 force constants of an adsorbate by finite differences in our DFT code, 2 runs (98 atoms): 276 to 754 s each on 16 vCPUs (AMD EPYC, Intel Xeon)."]}